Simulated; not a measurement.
{"formula": "LaIn3Te4", "space_group": "R-3m", "property": "relaxed structure and formation energy", "method": {"name": "r²SCAN+rVV10", "program": "dft"}, "notes": ["A learned potential took the relaxation's first steps, and DFT finished it. No distortion of lower symmetry was looked for, except any that an order of spins or orbitals brings, so the crystal may be unstable against one.", "The values with spin–orbit coupling rest on a further run, with no atom moved. All the others leave it out.", "The hull is built from a list of measured and predicted phases of these elements, in the same method. Most of those were relaxed by a learned potential and then loosely by DFT, which in a few left the potential's cell as it was.", "The states at the Fermi level are averaged over about 0.1 eV.", "A label such as In1 counts that element's sites, in the structure's order.", "The formation energy is relative to double hcp La, fcc In and trigonal Te.", "Our list of phases has no other structure of this formula, so none was compared."], "values": {"formation_energy_eV_per_atom": -0.766, "energy_above_hull_meV_per_atom": 118, "cohesive_energy_eV_per_atom": 3.54, "band_gap_eV": 0.0, "states_at_fermi_level_per_eV_per_atom": 0.2, "unenhanced_sommerfeld_coefficient_mJ_per_K2_per_mol_of_atoms": 0.47, "density_g_per_cm3": 6.25, "volume_Å3_per_atom": 33.0, "magnetic_order": "none", "formation_energy_with_spin_orbit_eV_per_atom": -0.76, "band_gap_with_spin_orbit_eV": 0.0, "states_at_fermi_level_with_spin_orbit_per_eV_per_atom": 0.2, "dimensions_of_bonding": 3, "is_polar": false, "nearest_neighbours_Å": {"In–Te": 3.09, "La–Te": 3.22}, "neighbours": {"La": "6 Te at 3.22 Å [LaTe₆ octahedron]", "In1": "6 Te at 3.09 Å [InTe₆ octahedron, angles 87 to 93°]", "In2": "6 Te (3 at 3.18 and 3 at 3.36 Å) [InTe₆ octahedron, angles 84 to 93°]", "Te1": "6 In (3 at 3.09 and 3 at 3.18 Å)", "Te2": "3 La at 3.22 Å and 3 In at 3.36 Å"}, "lowest_mixture_of_other_formulas": [{"formula": "InTe", "space_group": "R3m", "share_of_atoms": 0.5, "formation_energy_eV_per_atom": -0.439, "structure_is_by_analogy": true}, {"formula": "LaInTe2", "space_group": "Amm2", "share_of_atoms": 0.5, "formation_energy_eV_per_atom": -1.328, "structure_is_from": "Alexandria"}], "energy_above_that_mixture_meV_per_atom": 118}, "structure": {"cell": {"a": 4.484, "c": 45.494}, "sites": [["La", "3a", 0, 0, 0], ["In", "3b", 0, 0, 0.5], ["In", "6c", 0, 0, 0.2444], ["Te", "6c", 0, 0, 0.1297], ["Te", "6c", 0, 0, 0.3753]], "relaxed_in": "r²SCAN+rVV10", "before_relaxation": {"source": "a calculated one from the Alexandria database", "space_group": "R-3m", "cell": {"a": 4.517, "c": 46.692}, "sites": [["La", "3a", 0, 0, 0], ["In", "3b", 0, 0, 0.5], ["In", "6c", 0, 0, 0.2455], ["Te", "6c", 0, 0, 0.1304], ["Te", "6c", 0, 0, 0.374]]}}, "notes_on_the_results": {"notes": ["Through its 6 Te, La shares edges with 6 La and 6 In, and corners with 6 In. Through its 6 Te, In1 shares edges with 12 In, and corners with 6 In (In–Te–In 177°). Through its 6 Te, In2 shares edges with 3 La and 9 In, and corners with 3 La and 3 In (In–Te–In 177°).", "No lower state came from starting with parallel spins.", "Its electrons could fill whole bands, but these overlap the next by at least 0.74 eV."], "on_the_method": {"known_error": "On compounds with a large volume per atom in our tests, it missed measured formation enthalpies by 0.06 eV per atom and volumes by 1.7% on average. Its competing phases and elements may have used any of our builds. Put on one zero, their energies agreed within 0.13 meV per atom in nine of ten, but about one magnetic run in fifty ended in another state."}}, "run_times": {"relaxation_and_ground_state": ["The learned potential PET-MAD, first guess at the structure, which DFT may not use (8 atoms): 13 s on 4 vCPUs (AMD EPYC).", "r²SCAN+rVV10 single point, 4 runs (8 atoms): from 8 s (128 k-points, light settings) to 15 s (128 k-points, spin-polarised, light settings) on 4 vCPUs (AMD EPYC), summing to 46 s.", "r²SCAN+rVV10 relaxation, 2 runs (8 atoms): 11 s (128 k-points, 8 steps) and 14 s (432 k-points, 6 steps) on 16 vCPUs (AMD EPYC).", "r²SCAN+rVV10 single point with band energies (8 atoms, 196 k-points, bands at 104 k-points): 10 s on 16 vCPUs (AMD EPYC).", "r²SCAN+rVV10 single point with density of states (8 atoms, 100 k-points, 800-point k-mesh for the density of states): 9 s on 16 vCPUs (AMD EPYC).", "r²SCAN+rVV10+SOC single point with density of states (8 atoms, 100 k-points, 800-point k-mesh for the density of states): 23 s on 16 vCPUs (AMD EPYC).", "Together these used 22 vCPU-minutes."]}}